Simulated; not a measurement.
{"formula": "YPt2GeSi", "space_group": "P4/nmm", "property": "Bader charges", "method": {"name": "r²SCAN, with Bader's analysis of the density", "program": "our DFT code", "known_error": "In our tests on over 100 crystals, our DFT code's and VASP's mean charges of an element differed by 0.01 e in the median, and by about 0.3 e at most, in perchlorates, where our DFT code's match a calculation with all the electrons."}, "notes": ["Sites are numbered by element in the order of the structure's list, and are given only where an element's atoms differ by 0.05 e or more.", "A Bader charge is not an oxidation state: in a salt it's usually smaller, and in an alloy it also counts how the atoms share the space.", "Our own script averages the atoms' charges, and gives any maximum of the density on a bond between two like atoms of a non-metal or metalloid to those atoms.", "Electrons between the atoms, as in an electride, count as an atom's unless the density has a maximum there.", "The values leave out spin–orbit coupling."], "caution": "The crystal's structure or ground state is in some doubt; see the notes after the results.", "structure": {"origin_choice": 2, "cell": {"a": 4.221, "c": 9.98}, "sites": [["Y", "2c", 0.25, 0.25, 0.2564], ["Pt", "2a", 0.75, 0.25, 0], ["Pt", "2c", 0.25, 0.25, 0.6165], ["Ge", "2c", 0.25, 0.25, 0.8616], ["Si", "2b", 0.75, 0.25, 0.5]], "relaxed_in": "r²SCAN", "starting_structure": "a calculated one from the Open Quantum Materials Database"}, "values": {"mean_charges_e": {"Y": 1.81, "Pt": -1.59, "Ge": 0.24, "Si": 1.14}, "charges_of_unlike_sites_e": {"Pt1": -0.94, "Pt2": -2.24}, "mean_basin_volumes_Å3": {"Y": 15.3, "Pt": 23.5, "Ge": 15.4, "Si": 11.1}}, "ground_state": {"method": "r²SCAN", "program": "our DFT code", "energy_above_hull_meV_per_atom": 11, "magnetic_order": "none"}, "notes_on_the_results": {"notes": ["The remaining notes are on the crystal's structure and ground state.", "Another structure of this formula, one from OQMD in space group P4/nmm too but with its atoms arranged differently, lies 11 meV per atom below the crystal."]}, "run_times": {"this_property": ["Our DFT code, r²SCAN single point with Bader charges (10 atoms, 486 k-points): 20 s on 4 vCPUs (AMD EPYC)."]}}